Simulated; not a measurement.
{"formula": "Rh2PdInB", "space_group": "P4/mmm", "property": "orbital make-up of the electronic states", "method": {"name": "r²SCAN, with Löwdin's projections of the states", "program": "our DFT code", "known_error": "In our tests on 61 crystals, our DFT code and VASP agreed within 0.05 eV on a centre and 1 point on a share nine times in ten, but another choice of orbitals often changes a share by 10 to 60% of itself, and typically moves a centre by 0.1 eV, or by 0.3 for an early metal's d and 0.7 for a metal's p."}, "notes": ["Our DFT code projects the states on free atoms' orbitals, made orthogonal by Löwdin's method, and our own script averages over energy, so counts and shares are approximate.", "A shell's centre is the mean energy of the middle 80% of its filled states, over all its element's atoms, and its marks are the means around their 10% and 90% points. Its count includes its share of the bonds, so a formally empty shell has one too.", "Energies are from the Fermi level, and states are counted down to −12 eV, or −17 for In 5s, In 5p and B 2p. A shell may have gaps between its marks, so its centre is a mean and needn't be a level. Weight in a distant band can pull a mark far out, and the centre too.", "Densities of states are of both spins, and are converged to about 5%, except beside narrow peaks and in dips. Those at the Fermi level are averaged over about 0.1 eV, so beside a steep edge they take in its tail.", "The rest of the states lies in shells that aren't named, such as most elements' outer s, or in no orbital, as between the atoms. Most metals' empty p shells aren't projected on, so their neighbours' counts and shares take in part of that weight.", "These states are calculated without spin–orbit coupling, which would split In 5p."], "structure": {"cell": {"a": 4.12, "c": 4.157}, "sites": [["Rh", "2e", 0, 0.5, 0.5], ["Pd", "1a", 0, 0, 0], ["In", "1c", 0.5, 0.5, 0], ["B", "1b", 0, 0, 0.5]], "relaxed_in": "r²SCAN", "starting_structure": "a calculated one from the Alexandria database"}, "values": {"filled_shells": {"Rh 4d": {"electrons_per_atom": 8.3, "centre_eV": -2.55, "lower_mark_eV": -5.5, "upper_mark_eV": -0.8}, "Pd 4d": {"electrons_per_atom": 9.2, "centre_eV": -3.63, "lower_mark_eV": -6.0, "upper_mark_eV": -1.5}, "In 5s": {"electrons_per_atom": 1.1, "centre_eV": -6.35, "lower_mark_eV": -7.5, "upper_mark_eV": -2.2}, "In 5p": {"electrons_per_atom": 1.8, "centre_eV": -3.64, "lower_mark_eV": -6.4, "upper_mark_eV": -1.7}, "B 2p": {"electrons_per_atom": 2.3, "centre_eV": -4.92, "lower_mark_eV": -7.0, "upper_mark_eV": -1.8}}, "states_at_the_fermi_level_per_eV_per_atom": 0.098, "mean_states_per_eV_per_atom_in_ranges_from_the_fermi_level": {"−1.5 to 0 eV": 0.87, "−0.3 to 0 eV": 0.12, "0 to 0.3 eV": 0.13, "0 to 1.5 eV": 0.34}, "shares_at_the_fermi_level_percent": {"Rh 4d": 64, "Pd 4d": 15, "In 5p": 12, "B 2p": 6, "the rest": 2}, "states_at_the_fermi_level_per_eV_per_atom_of_its_element": {"Rh 4d": 0.16, "Pd 4d": 0.076, "In 5s": 0.0, "In 5p": 0.059, "B 2p": 0.029}}, "ground_state": {"method": "r²SCAN", "program": "our DFT code", "energy_above_hull_meV_per_atom": 29, "magnetic_order": "none"}, "notes_on_the_results": {"notes": ["Within 1.5 eV of the Fermi level the density of states, per eV and atom and averaged over about 0.1 eV, is highest (1.48) at −1.35 eV. Within 1.5 eV of the Fermi level it is lowest (0.095) at −0.05 eV."]}, "run_times": {"this_property": ["Our DFT code, r²SCAN single point with density of states (5 atoms, 9×9×9 k-mesh, 16×16×16 k-mesh for the density of states): 23 s on 4 vCPUs (AMD EPYC)."]}}